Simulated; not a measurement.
{"material": "amorphous SiO₂/largely crystalline HfO₂ with an oxide layer of Ge, at 3.6×10¹⁴ cations/cm²", "family": "thinner and thicker dipole layers between amorphous silica and largely crystalline hafnia", "design": {"dopant": "Ge", "codopant": null, "share": 50, "cations": 4}, "added_cations_1e14_per_cm2": {"Ge": 3.63}, "method": "Learned potentials made this structure. NEP89 quenched the two films, and PET-MAD relaxed them, and then, with every mass set to 25 u, melted the middle of the stack at 5000 K, held it at 3200 K for 4.5 ps, cooled it to 1400 K in 9 ps and then to 100 K, and relaxed it. r²SCAN at 500 eV (PAW, Γ point, dipole correction) then relaxed it for up to 12 steps, towards 0.12 eV/Å. Atoms tagged 0 stayed where the potentials put them, and those tagged 2 moved as one body. The undoped stacks' and crystalline oxides' values were calculated beforehand in the DFT code, with the same PAW files. A threshold shift is the vacuum step of a blank, which is the same stack with a layer of HfO₂, less this stack's. The blank's layer has as many cations as this one. What HSE06 adds to the blank is taken from a blank with eight. No cell was tested for whether bonds still join the silica to the hafnia.", "check_against_measurements": "At this dose the method failed its check. With La, Al and Y, mean shifts from the blank were 0.165 V off, where predicting no shift gives 0.166, though the three came out in the measured order. From the stack with no layer, which wasn't the check's zero, they were 0.05 V off. The measured values were interpolated or scaled from other doses, and the other elements and quantities are unchecked at this one. No measured shift was compared for Ge.", "limits": "There is no silicon channel, gate metal or fixed charge, and the layer was put at the interface by hand. The potentials have no explicit long-range electrostatics. PET-MAD's energies favour large dipoles more than r²SCAN's do, so it probably exaggerates differences between layers. The slab's free faces can set its gap. The melt's height is fixed by an assumed volume for each oxide, which the added thickness mostly repeats.", "note": "This is one small glass. Its step scatters from glass to glass by 0.6 to 1.2 V, depending on the layer, so only the mean of many is a prediction. A state's shares are as the DFT code divides it among the atoms, and another division would give other shares.", "zero_of_the_shifts": "The blank only adds HfO₂ to HfO₂, which should shift nothing, yet its vacuum step lies 0.21 ± 0.05 V from that of the stack with no layer, for an unknown cause. So the zero of these shifts is unsure by about that much, and those from the blank were mostly more negative than the measured ones.", "threshold_shift_of_all_cells_V": {"mean": 0.013, "standard_error": 0.075, "cells": 125, "mean_from_the_stack_with_no_layer": 0.232}, "r2SCAN": {"vacuum_step_hafnia_less_silica_eV": -0.88, "slab_gap_eV": 3.708, "highest_filled_state_shares": {"Si": 0.0, "O": 0.96, "Hf": 0.03, "Ge": 0.01}, "lowest_empty_state_shares": {"Si": 0.02, "O": 0.56, "Hf": 0.24, "Ge": 0.18}, "threshold_shift_V": -0.706, "largest_force_left_eV_per_angstrom": 0.092, "dopants": {"Ge": {"effective_coordination_number": 4.14, "oxygen_bond_angstrom": 1.774, "share_of_its_oxygens_on_Si": 0.31, "share_of_its_oxygens_on_Hf": 0.62}}, "Si_O_Si_bridges": 43, "oxygens_on_one_Si": 10, "O_O_bonds": 0}, "structure_from_the_learned_potentials": {"cell_angstrom": [10.5, 10.5, 28.0], "elements": "Si Si Si Si O Si O O O O O O O O Si O Si O O O O Si Si O Si O Si Si O Si O Si O O Si O O Si Si O Si O O O Si O Si O O O O O O O O Si O O O Si O O O O O O Si O O O Si O O O O Hf Hf Hf O O Hf O Hf O Hf O O Hf O O Hf Hf O O Hf Hf O O Hf Hf O O O O Hf O O Hf O Hf O O Hf O O O O O O O Hf O O O O Hf Hf O O O O O Hf Hf O O O O O O O O Hf Hf O O Ge O Ge O Ge O Ge O O O", "tags": "101101010100101010011001100100000010100100011100110111110010110101011110122222222111122111122121111111221112212121212212111211212211122212122222111111111111", "positions_angstrom": [[5.344, 10.039, 11.726], [0.029, 0.477, 6.29], [4.131, 2.075, 11.811], [2.037, 2.238, 9.982], [0.359, 4.674, 5.65], [9.934, 3.429, 10.882], [9.82, 3.483, 7.672], [8.352, 9.97, 9.701], [0.684, 6.24, 7.86], [8.744, 0.957, 11.733], [0.181, 1.954, 5.638], [3.672, 9.9, 7.942], [0.091, 7.263, 10.222], [10.15, 7.222, 5.661], [4.335, 3.924, 9.588], [7.643, 7.976, 5.739], [10.36, 5.989, 9.275], [6.54, 6.491, 7.537], [8.519, 3.264, 5.37], [5.074, 10.26, 10.146], [1.516, 8.773, 12.025], [5.299, 6.483, 8.549], [2.772, 0.63, 7.34], [3.32, 2.828, 12.967], [8.306, 9.969, 11.319], [7.267, 3.893, 7.592], [9.726, 9.904, 8.81], [2.441, 6.365, 13.483], [4.418, 3.445, 8.041], [9.18, 8.419, 6.166], [9.658, 9.838, 5.49], [4.358, 3.107, 6.47], [4.987, 6.878, 5.458], [2.139, 1.494, 8.568], [7.542, 7.457, 15.0], [1.559, 10.446, 6.498], [4.272, 8.952, 12.295], [0.732, 6.16, 6.23], [6.57, 6.749, 5.949], [5.356, 8.0, 9.081], [3.713, 6.039, 6.121], [9.44, 8.628, 7.785], [3.912, 6.239, 7.725], [4.989, 3.013, 10.785], [4.279, 9.184, 9.232], [2.97, 6.642, 11.96], [8.556, 4.02, 8.547], [9.779, 0.637, 7.734], [5.12, 0.966, 12.449], [9.496, 3.374, 12.491], [2.232, 6.563, 5.728], [0.536, 2.283, 10.559], [5.164, 5.335, 9.696], [9.407, 8.908, 11.866], [8.584, 3.239, 9.964], [0.266, 8.637, 11.024], [7.074, 5.351, 5.299], [8.817, 5.601, 8.87], [5.876, 8.871, 17.829], [9.993, 3.36, 6.061], [0.178, 4.783, 10.358], [2.948, 1.336, 10.981], [3.708, 4.437, 5.773], [0.448, 9.76, 9.834], [3.584, 1.677, 6.382], [9.951, 8.532, 17.27], [7.146, 3.866, 5.967], [2.729, 3.733, 9.896], [3.05, 8.483, 10.016], [6.873, 9.573, 11.979], [2.986, 8.218, 11.601], [5.812, 2.971, 5.737], [2.442, 5.647, 17.083], [0.802, 6.66, 22.648], [7.806, 6.66, 22.641], [4.305, 0.041, 21.171], [6.054, 2.706, 22.271], [7.805, 0.043, 21.172], [6.054, 4.176, 20.879], [9.557, 6.705, 20.686], [9.554, 2.705, 22.278], [8.072, 5.544, 18.915], [0.375, 2.029, 15.923], [4.195, 5.916, 19.015], [10.149, 5.207, 14.932], [6.056, 6.704, 20.686], [9.555, 4.176, 20.887], [4.193, 4.684, 17.084], [7.512, 7.184, 16.614], [2.005, 0.984, 16.698], [9.48, 1.519, 18.662], [7.805, 5.291, 21.168], [7.801, 3.853, 22.699], [0.821, 5.568, 19.144], [0.805, 5.293, 21.174], [8.129, 4.387, 17.231], [4.129, 3.196, 15.704], [7.987, 7.975, 18.904], [2.399, 1.889, 18.623], [4.404, 8.008, 15.25], [0.553, 2.692, 17.978], [5.174, 10.0, 15.007], [2.551, 1.457, 20.689], [2.554, 9.429, 20.887], [8.042, 9.378, 17.46], [10.365, 1.223, 14.172], [4.812, 6.76, 16.691], [0.803, 0.043, 21.174], [6.056, 1.453, 20.688], [6.251, 6.827, 18.311], [2.551, 6.707, 20.69], [0.92, 5.907, 13.582], [4.305, 5.292, 21.17], [7.503, 1.463, 14.082], [4.306, 6.658, 22.644], [3.255, 9.175, 16.657], [9.554, 9.428, 20.882], [4.305, 3.851, 22.697], [6.775, 0.528, 16.656], [6.055, 9.425, 20.882], [4.802, 10.361, 17.221], [1.36, 3.601, 15.0], [8.077, 0.102, 19.02], [0.804, 1.411, 22.649], [1.516, 7.921, 18.499], [9.755, 6.896, 18.548], [2.554, 2.705, 22.274], [9.768, 0.51, 16.879], [7.803, 9.102, 22.699], [0.801, 9.103, 22.7], [0.874, 0.195, 19.031], [6.223, 4.838, 17.32], [1.227, 9.576, 17.402], [2.553, 7.956, 22.275], [4.305, 9.1, 22.698], [0.805, 3.853, 22.701], [9.816, 5.68, 16.855], [7.805, 1.41, 22.648], [6.102, 7.42, 14.31], [4.304, 1.409, 22.643], [2.555, 4.178, 20.885], [9.554, 1.456, 20.692], [6.055, 7.954, 22.271], [9.554, 7.954, 22.272], [7.933, 9.14, 15.102], [3.468, 5.301, 14.164], [9.047, 1.779, 13.224], [8.661, 6.442, 14.412], [6.857, 0.098, 14.939], [2.72, 7.717, 14.319], [3.046, 3.629, 14.453], [3.921, 0.447, 18.85], [2.39, 6.384, 18.704], [3.661, 3.283, 18.379], [8.128, 2.814, 18.254], [9.24, 3.497, 15.574]]}, "structure_after_r2SCAN": {"cell_angstrom": [10.5, 10.5, 28.0], "elements": "Si Si Si Si O Si O O O O O O O O Si O Si O O O O Si Si O Si O Si Si O Si O Si O O Si O O Si Si O Si O O O Si O Si O O O O O O O O Si O O O Si O O O O O O Si O O O Si O O O O Hf Hf Hf O O Hf O Hf O Hf O O Hf O O Hf Hf O O Hf Hf O O Hf Hf O O O O Hf O O Hf O Hf O O Hf O O O O O O O Hf O O O O Hf Hf O O O O O Hf Hf O O O O O O O O Hf Hf O O Ge O Ge O Ge O Ge O O O", "tags": "101101010100101010011001100100000010100100011100110111110010110101011110122222222111122111122121111111221112212121212212111211212211122212122222111111111111", "positions_angstrom": [[5.426, 10.187, 11.71], [0.029, 0.477, 6.29], [4.206, 2.22, 11.884], [2.071, 2.264, 9.985], [0.359, 4.674, 5.65], [9.96, 3.407, 10.851], [9.82, 3.483, 7.672], [8.407, 10.074, 9.758], [0.684, 6.24, 7.86], [9.072, 0.833, 11.938], [0.181, 1.954, 5.638], [3.672, 9.9, 7.942], [0.205, 7.216, 10.225], [10.15, 7.222, 5.661], [4.339, 3.953, 9.573], [7.643, 7.976, 5.739], [10.374, 5.976, 9.27], [6.54, 6.491, 7.537], [8.519, 3.264, 5.37], [5.123, 10.328, 10.12], [1.546, 8.799, 12.046], [5.299, 6.483, 8.549], [2.772, 0.63, 7.34], [3.596, 3.046, 13.116], [8.418, 9.978, 11.38], [7.267, 3.893, 7.592], [9.726, 9.904, 8.81], [2.845, 6.607, 13.723], [4.418, 3.445, 8.041], [9.18, 8.419, 6.166], [9.658, 9.838, 5.49], [4.358, 3.107, 6.47], [4.987, 6.878, 5.458], [2.139, 1.494, 8.568], [8.014, 7.738, 15.233], [1.559, 10.446, 6.498], [4.32, 9.169, 12.319], [0.732, 6.16, 6.23], [6.57, 6.749, 5.949], [5.36, 8.012, 9.063], [3.713, 6.039, 6.121], [9.44, 8.628, 7.785], [3.912, 6.239, 7.725], [5.017, 3.079, 10.764], [4.319, 9.224, 9.243], [3.199, 6.818, 12.146], [8.556, 4.02, 8.547], [9.779, 0.637, 7.734], [5.235, 1.109, 12.44], [9.61, 3.375, 12.459], [2.232, 6.563, 5.728], [0.551, 2.264, 10.5], [5.171, 5.356, 9.697], [9.422, 8.783, 11.815], [8.59, 3.225, 9.961], [0.321, 8.599, 11.015], [7.074, 5.351, 5.299], [8.817, 5.601, 8.87], [6.403, 9.135, 18.289], [9.993, 3.36, 6.061], [0.195, 4.754, 10.316], [2.962, 1.496, 11.115], [3.708, 4.437, 5.773], [0.466, 9.715, 9.811], [3.584, 1.677, 6.382], [10.566, 8.798, 17.52], [7.146, 3.866, 5.967], [2.732, 3.77, 9.864], [3.109, 8.549, 10.076], [6.941, 9.697, 11.978], [3.067, 8.353, 11.671], [5.812, 2.971, 5.737], [3.05, 5.998, 17.337], [1.444, 6.968, 22.944], [8.448, 6.968, 22.937], [4.947, 0.349, 21.466], [6.697, 3.014, 22.567], [8.447, 0.351, 21.468], [6.697, 4.484, 21.174], [10.199, 7.013, 20.981], [10.196, 3.013, 22.573], [8.657, 5.841, 19.234], [0.83, 2.247, 16.143], [4.813, 6.208, 19.286], [10.607, 5.472, 15.303], [6.698, 7.012, 20.981], [10.198, 4.485, 21.183], [4.769, 4.973, 17.282], [8.004, 7.634, 16.867], [2.5, 1.231, 16.926], [10.07, 1.773, 18.966], [8.448, 5.599, 21.464], [8.443, 4.161, 22.994], [1.465, 5.83, 19.429], [1.447, 5.601, 21.469], [8.685, 4.603, 17.636], [4.66, 3.516, 15.86], [8.63, 8.25, 19.161], [2.961, 2.177, 18.865], [4.857, 8.214, 15.497], [1.084, 2.95, 18.198], [5.651, 10.184, 15.285], [3.194, 1.765, 20.984], [3.196, 9.737, 21.183], [8.663, 9.654, 17.718], [10.674, 1.516, 14.378], [5.403, 7.031, 16.94], [1.445, 0.351, 21.47], [6.699, 1.761, 20.984], [6.84, 7.123, 18.606], [3.193, 7.016, 20.986], [1.337, 6.152, 13.935], [4.947, 5.6, 21.465], [7.814, 1.635, 14.203], [4.949, 6.966, 22.94], [3.804, 9.392, 16.944], [10.196, 9.736, 21.178], [4.948, 4.159, 22.992], [7.332, 0.696, 16.874], [6.698, 9.734, 21.177], [5.379, 10.548, 17.512], [1.848, 3.813, 15.256], [8.69, 0.35, 19.308], [1.446, 1.719, 22.944], [2.102, 8.206, 18.829], [10.386, 7.196, 18.857], [3.197, 3.013, 22.57], [10.262, 0.765, 17.153], [8.445, 9.41, 22.994], [1.444, 9.411, 22.995], [1.471, 0.484, 19.312], [6.804, 5.115, 17.589], [1.823, 9.842, 17.688], [3.196, 8.264, 22.571], [4.948, 9.408, 22.994], [1.447, 4.161, 22.997], [10.325, 5.98, 17.193], [8.447, 1.718, 22.943], [6.57, 7.677, 14.546], [4.946, 1.717, 22.939], [3.197, 4.486, 21.181], [10.196, 1.764, 20.987], [6.697, 8.262, 22.567], [10.196, 8.262, 22.567], [8.478, 9.392, 15.172], [3.916, 5.542, 14.33], [9.356, 1.836, 13.321], [9.101, 6.642, 14.735], [7.324, 0.268, 15.149], [3.173, 7.964, 14.525], [3.507, 3.865, 14.636], [4.473, 0.768, 19.058], [3.013, 6.673, 18.995], [4.183, 3.599, 18.578], [8.674, 3.069, 18.708], [9.748, 3.749, 15.961]]}, "run_times": ["melt and quench of 2 cells with the learned potential PET-MAD, 64 runs (156 atoms): 2,518 to 5,607 s each on 4 vCPUs (AMD EPYC, Intel Xeon).", "r²SCAN relaxation, 128 runs (156 atoms): 89 to 1,239 s each on 16 vCPUs (AMD EPYC, Intel Xeon).", "HSE06 single point, 3 runs (156 atoms): 444 to 1,556 s each on 16 vCPUs (AMD EPYC, Intel Xeon)."]}